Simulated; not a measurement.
{"film": "amorphous TiSi₂O₆", "gas": "Ne", "method": "Plane-wave PAW DFT in VASP 6.6.1, at Γ, in fixed periodic cells with one neutral molecule or atom of the gas. The learned potential PET-MAD-S 1.6, with D3, proposed the sites and paths, and chose the optimiser's steps. Any structure here was then relaxed on r²SCAN+rVV10's own forces, with a cutoff of 400 eV and VASP's standard PAW datasets for most non-metals. Those settings also gave the vibrations, and leave multiple bonds such as N₂'s about 1% too long. Energies are single points at those structures, with more accurate datasets and a cutoff of 600 eV, in r²SCAN+rVV10, rev-vdW-DF2, PBE0-D3(BJ) and r²SCAN. The last lacks long-range dispersion, and any of them may prefer another site or path than the first's. Spin is assumed to be absent. Energies have no zero-point or thermal term, unless they say so.", "cells": "The film is modelled by 5 periodic cells, with no surface, which were chosen from 8 for a low energy and a wide gap. They were quenched from the melt, with springs to keep hot anions from pairing: 3 by the learned potential NEP89, under 1 GPa, at a median of about 10 K/ps and 2 by the learned potential PET-MAD-S 1.6 at a median of about 300 K/ps. The learned potential PET-MAD-S 1.6 then annealed each briefly and kept whichever of 210 or more local disturbances lowered it, and r²SCAN+rVV10 relaxed it to zero stress. This case tried 5 of them, with their atoms relaxed again in VASP.", "check_against_measurements": "This case has no verdict of its own. r²SCAN+rVV10's medians, with zero-point energy, were compared with measurements by marks that were set beforehand. For He, Ne, H₂, O₂, Ar and N₂ in plain, melt-quenched amorphous SiO₂ they're 0.07 eV from silica glass's heats of solution on average, and five bind too strongly. That passes the mark of 0.1 eV, but is 64% of their mean size, so it shows little more than that they're small. SiO₂ of ordinary density that was built by bond switching does the same.", "known_errors": "These are in r²SCAN+rVV10, with percentages of the values' mean size. A case's cells scatter by 0.12 eV (33%) on average, as a standard deviation, so a median of five is itself rough. In cells of 22 films, nearly all of light elements, eight k-points, relaxing at the final settings, or single points in a second code (our DFT code) each moved the value by at most 0.006 eV (under 2%) on average, as did eight copies of the cell with one molecule, in the learned potential. A harder search from another seed found a site more than 0.05 eV lower in 1 of 30 cells, by 0.38 eV (57% of that one).", "film_alone": {"atoms_in_a_cell": {"O": 72, "Si": 24, "Ti": 12}, "density_g_per_cm3": 2.49, "median_gap_at_Γ_eV": {"r²SCAN+rVV10": 3.71, "rev-vdW-DF2": 3.31, "PBE0-D3(BJ)": 5.78, "r²SCAN": 3.71}}, "definitions": "A cell's energy of solution is that of moving one molecule or atom from the vacuum to the lowest site found in that cell, and is negative where it binds. The gas has to stay whole, with no new covalent bond, though it may bind to a metal's ion, and H₂O, NH₃, HF and H₂ to any cation. The potential relaxed it from dozens of starts in each cell, and r²SCAN+rVV10 from the lowest few of those. A real film also has rare sites that cells so small lack, which could hold the first of a gas more tightly. The gas's vibrations are harmonic, with the film held. One whose force constant is negative or under 0.05 eV/Å² is listed as soft, and is raised to that wherever it's used. The film's strain energy is that of its atoms as they stand, with the gas taken away, minus the relaxed film's. Two of the film's atoms count as bonded up to 0.33 Å beyond their covalent radii's sum, but not a metal to a metal, Si or Ge, nor two cations that only share an edge. A bond is listed as broken or made only if their distance also changes by more than 0.5 Å.", "cells_with_a_value": 5, "median_energy_of_solution_eV": {"r²SCAN+rVV10": -0.15, "rev-vdW-DF2": -0.1, "PBE0-D3(BJ)": -0.1, "r²SCAN": -0.07}, "methods_with_dispersion_agree": {"on_the_sign": true, "spread_eV": 0.05, "as_a_percent_of_r²SCAN+rVV10's": 33}, "r²SCAN+rVV10's_median_with_the_gas's_zero-point_energy_eV": -0.15, "by_cell": {"cell 1": {"energy_above_the_free_gas_eV": {"r²SCAN+rVV10": -0.18, "rev-vdW-DF2": -0.12, "PBE0-D3(BJ)": -0.1, "r²SCAN": -0.08}, "r²SCAN+rVV10": {"zero-point_energy_above_the_free_gas's_eV": 0.01, "gas's_wavenumbers_per_cm": [50, 50, 70], "nearest_contacts_Å": "Ne···O 3.11, Ne···O 3.14, Ne···O 3.17, Ne···O 3.23, Ne···O 3.24, Ne···O 3.26", "gas's_Bader_charge": -0.02, "from_its_centre_to_the_untouched_film's_nearest_atom_Å": 2.91, "film's_largest_move_Å": "O 0.57", "film's_strain_energy_eV": 0.0, "film's_bonds_changed": {"made": {"Ti–O": 1}}, "film's_atoms_within_4_Å_of_that_centre": "O 1.68 -2.38 1.09; O 2.28 0.00 2.16; O -2.35 1.79 1.16; O -2.13 -0.24 -2.42; O 2.44 1.33 -1.66; O 0.39 -3.03 -1.13; O 0.17 1.68 -2.83; O -1.75 -2.86 0.56; O 0.75 3.23 -0.85; O -1.06 0.64 3.19; O 1.90 2.49 1.39; O -0.65 -1.94 2.81; Si 1.83 -2.94 -0.42; Si 1.38 2.46 -2.13; O 2.78 -1.87 -1.17; Ti -0.83 0.40 -3.52; Si 2.66 -1.57 2.08; Si 3.02 1.37 1.73; Si -2.37 1.49 2.74"}}, "cell 2": {"energy_above_the_free_gas_eV": {"r²SCAN+rVV10": -0.15, "rev-vdW-DF2": -0.1, "PBE0-D3(BJ)": -0.1, "r²SCAN": -0.07}, "r²SCAN+rVV10": {"zero-point_energy_above_the_free_gas's_eV": 0.01, "gas's_wavenumbers_per_cm": ["soft", 30, 70], "nearest_contacts_Å": "Ne···O 3.03, Ne···O 3.09, Ne···O 3.18, Ne···O 3.22, Ne···O 3.29, Ne···O 3.35", "gas's_Bader_charge": -0.01, "from_its_centre_to_the_untouched_film's_nearest_atom_Å": 3.03, "film's_largest_move_Å": "O 0.03", "film's_strain_energy_eV": 0.0, "film's_bonds_changed": "none", "film's_atoms_within_4_Å_of_that_centre": "O 0.56 2.96 0.29; O 0.06 -2.58 -1.70; O 2.51 -1.96 0.09; O -2.50 -1.61 -1.24; O 0.83 -0.43 -3.15; O -1.11 -1.25 2.90; Ti -1.48 -3.01 -0.87; O 0.32 2.11 -2.74; O -1.53 -3.07 0.95; Si 0.96 -2.03 -2.92; O 2.97 2.15 -0.57; Si 2.17 2.98 0.55; O -3.73 -0.30 0.73; O 3.50 -0.18 -1.57; Si 3.33 -1.74 -1.31; O 1.32 -0.89 3.67"}}, "cell 3": {"energy_above_the_free_gas_eV": {"r²SCAN+rVV10": -0.15, "rev-vdW-DF2": -0.06, "PBE0-D3(BJ)": -0.05, "r²SCAN": -0.04}, "r²SCAN+rVV10": {"zero-point_energy_above_the_free_gas's_eV": 0.01, "gas's_wavenumbers_per_cm": [40, 60, 120], "nearest_contacts_Å": "Ne···O 2.86, Ne···O 2.87, Ne···O 2.93, Ne···O 2.97, Ne···O 3.14, Ne···O 3.20", "gas's_Bader_charge": -0.02, "from_its_centre_to_the_untouched_film's_nearest_atom_Å": 2.75, "film's_largest_move_Å": "Ti 0.73", "film's_strain_energy_eV": 0.0, "film's_bonds_changed": {"broken": {"Ti–O": 1}, "made": {"Ti–O": 1}}, "film's_atoms_within_4_Å_of_that_centre": "O -1.87 1.04 1.90; O 1.15 -2.19 -1.45; O 0.38 2.36 1.70; O 0.18 -0.24 -2.95; O 2.76 -1.39 0.52; O -0.28 -2.49 1.99; O 2.21 2.32 -0.06; Si 1.51 -1.12 -2.62; O -1.51 -2.83 -0.35; Si -3.02 -0.02 1.47; O 2.74 -0.19 -2.12; Si 1.06 3.26 0.56; O -3.48 0.29 -0.04; O -2.67 -1.62 1.63; Si -1.02 2.30 2.49; Si -1.70 -2.88 1.27; O -0.06 3.63 -0.55; Ti -0.27 -3.41 -1.50; O 0.19 -0.63 3.93"}}, "cell 4": {"energy_above_the_free_gas_eV": {"r²SCAN+rVV10": -0.15, "rev-vdW-DF2": -0.11, "PBE0-D3(BJ)": -0.1, "r²SCAN": -0.07}, "r²SCAN+rVV10": {"zero-point_energy_above_the_free_gas's_eV": 0.01, "gas's_wavenumbers_per_cm": ["soft", 50, 60], "nearest_contacts_Å": "Ne···O 3.12, Ne···O 3.16, Ne···O 3.23, Ne···O 3.27, Ne···O 3.33, Ne···O 3.33", "gas's_Bader_charge": -0.01, "from_its_centre_to_the_untouched_film's_nearest_atom_Å": 3.12, "film's_largest_move_Å": "O 0.02", "film's_strain_energy_eV": 0.0, "film's_bonds_changed": "none", "film's_atoms_within_4_Å_of_that_centre": "O -2.91 0.76 0.86; O 2.25 0.39 2.17; O 2.10 -0.37 -2.43; O -0.85 -0.87 -3.04; O -2.68 -1.73 -0.95; O 1.61 -2.10 2.02; O 2.18 2.52 0.69; O 3.41 0.38 -0.28; Si 3.07 1.24 1.07; Ti 0.72 -0.11 -3.56; Ti -3.57 -0.87 0.39; O -1.49 2.60 -2.25; Si 3.41 0.42 -1.89; Si 2.69 -1.09 2.66; O -3.06 -1.77 1.85"}}, "cell 5": {"energy_above_the_free_gas_eV": {"r²SCAN+rVV10": -0.16, "rev-vdW-DF2": -0.1, "PBE0-D3(BJ)": -0.09, "r²SCAN": -0.07}, "r²SCAN+rVV10": {"zero-point_energy_above_the_free_gas's_eV": 0.01, "gas's_wavenumbers_per_cm": [30, 50, 70], "nearest_contacts_Å": "Ne···O 3.02, Ne···O 3.08, Ne···O 3.11, Ne···O 3.18, Ne···O 3.19, Ne···O 3.24", "gas's_Bader_charge": -0.02, "from_its_centre_to_the_untouched_film's_nearest_atom_Å": 3.02, "film's_largest_move_Å": "O 0.02", "film's_strain_energy_eV": 0.0, "film's_bonds_changed": "none", "film's_atoms_within_4_Å_of_that_centre": "O 1.86 -1.58 -1.79; O -1.65 2.55 -0.50; O 1.14 2.79 0.74; O -1.08 -2.87 -0.83; O 2.82 -1.35 0.64; O -0.04 1.21 3.00; O -3.11 0.00 -0.98; O 0.59 2.82 -1.77; Ti 1.41 2.07 2.33; Si 3.15 -1.13 -0.93; O 2.75 0.88 2.11; Si -1.01 2.83 -1.95; O 3.41 0.43 -1.17; O -1.57 1.64 -2.97; Si 1.60 3.44 -0.67; Si 3.29 -0.64 2.01; Ti -2.82 0.21 -2.77; O -2.11 -1.38 -3.09"}}}, "notes_on_the_results": {"doubts": ["At cell 1's lowest site, the film has settled 0.05 eV below its first form, even with the gas taken out, so that energy counts from the settled film.", "At cell 3's lowest site, the film has settled 0.09 eV below its first form, even with the gas taken out, so that energy counts from the settled film."]}, "run_times": ["r²SCAN+rVV10 relaxation and vibrations of the free gas, in VASP (1 atoms): 50 s on 16 vCPUs (AMD EPYC).", "single points in r²SCAN+rVV10, then rev-vdW-DF2, then r²SCAN, then PBE0-D3(BJ), in VASP, 18 runs (1 to 109 atoms): 209 to 4,523 s each on 16 vCPUs (AMD EPYC, Intel Xeon).", "r²SCAN+rVV10 relaxation of the film alone, in VASP, 11 runs (108 atoms): 243 to 3,345 s each on 16 vCPUs (AMD EPYC, Intel Xeon).", "the search for sites and paths with the learned potential PET-MAD-S 1.6, 5 runs (109 atoms): 1,613 to 2,201 s each on 16 vCPUs (AMD EPYC, Intel Xeon).", "r²SCAN+rVV10 relaxation of the gas at a site, in VASP, 20 runs (109 atoms): 227 to 1,452 s each on 16 vCPUs (AMD EPYC, Intel Xeon).", "r²SCAN+rVV10 search for the saddle at a top, in VASP, 11 runs (109 atoms): 777 to 2,077 s each on 16 vCPUs (AMD EPYC, Intel Xeon).", "r²SCAN+rVV10 relaxations from both sides of the highest top, in VASP, 5 runs (109 atoms): 1,739 to 3,175 s each on 16 vCPUs (AMD EPYC).", "single points in r²SCAN+rVV10, in VASP, 10 runs (108 atoms): 414 to 630 s each on 16 vCPUs (AMD EPYC, Intel Xeon).", "r²SCAN+rVV10 vibrations of the gas in the held film, in VASP, 10 runs (109 atoms): 610 to 1,157 s each on 16 vCPUs (AMD EPYC, Intel Xeon)."]}